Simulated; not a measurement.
{"formula": "ScWF6", "space_group": "R-3", "property": "phonon spectrum", "method": {"name": "harmonic phonons by finite displacements in r²SCAN+U", "program": "The DFT code for the forces and phonopy 4.13 for the interpolation, with our own scripts for the force constants and sums", "known_error": "In our tests of r²SCAN on magnetic insulators, mostly with a U, the highest optical frequency at Γ, without any longitudinal shift, was typically 1% from the measured one and at worst 35% (17 crystals), and the entropy, which lacks the spins' part, up to 22% too low (4)."}, "notes": ["The force constants are from frozen waves at 4 distinct wavevectors, on a superlattice that is at least 10 Å across.", "The LO–TO splitting is from Born charges and ε∞ found by perturbation theory with PBEsol+U, on the crystal as relaxed in PBEsol+U, with a U of 6.2 eV on W, so the longitudinal modes and the highest frequency are less sure than the rest.", "The optical frequencies at Γ are without the shift of the longitudinal modes.", "The sums over the modes are given whether or not the crystal survives to each temperature, and leave out anharmonicity, thermal expansion and the spins' part.", "An instability between the calculated wavevectors could be missed, as could a weak one to a uniform strain.", "The Debye temperature is that of a Debye spectrum with the same mean frequency, and can lie far from the usual one, which rests on the sound waves.", "The dispersion's lines are in the reciprocal axes of the conventional cell, and run from Γ up to the wave that doubles the primitive cell. A point with * is interpolated, which is least sure for the lowest branches, and can make a real mode imaginary. At ζ = 0 the longitudinal modes have their shift for that direction.", "Wavevectors q are in the reciprocal axes of the conventional cell.", "The values leave out spin–orbit coupling.", "The remaining notes are on the crystal's structure and ground state.", "The gap in r²SCAN+U may be too narrow, but a U on Mo or W can also open a gap in a crystal that is really a metal.", "The magnetic orders were compared without spin–orbit coupling, which is strong on W, and can change which is lowest.", "r²SCAN+U can choose the wrong magnetic order, or give one to a crystal that really has none."], "structure": {"cell": {"a": 5.379, "c": 14.375}, "sites": [["Sc", "3a", 0, 0, 0], ["W", "3b", 0, 0, 0.5], ["F", "18f", 0.0039, 0.3947, 0.7483]], "relaxed_in": "r²SCAN+U (U = 3 eV on W)", "starting_structure": "a calculated one from the Alexandria database"}, "values": {"has_imaginary_modes": false, "highest_frequency_cm-1": 654, "optical_frequencies_at_gamma_cm-1": [98, 98, 166, 166, 176, 183, 195, 195, 211, 212, 237, 237, 338, 338, 345, 475, 475, 476, 512, 512, 624], "highest_longitudinal_frequency_at_gamma_cm-1": 654, "frequencies_at_zone_boundary_cm-1": {"q = (0, 1/2, 1)": [53, 55, 84, 98, 105, 149, 157, 160, 168, 183, 198, 205, 213, 218, 242, 357, 359, 396, 474, 475, 477, 513, 589, 610], "q = (1/2, 0, 1/2)": [80, 85, 93, 102, 109, 123, 140, 152, 155, 190, 192, 223, 249, 264, 286, 312, 320, 355, 474, 476, 519, 520, 604, 641], "q = (0, 0, 3/2)": [93, 93, 94, 94, 112, 113, 152, 152, 176, 176, 179, 199, 270, 270, 277, 316, 316, 346, 474, 474, 520, 520, 612, 653]}, "dispersion_cm-1": {"(ζ, 0, 0)": {"ζ = 0": [0, 0, 0, 98, 98, 166, 168, 176, 183, 195, 206, 211, 212, 237, 237, 338, 345, 349, 475, 476, 512, 512, 624, 646], "ζ = 3/8*": [53, 65, 85, 105, 112, 124, 153, 155, 167, 184, 199, 216, 233, 255, 268, 323, 338, 359, 474, 476, 510, 519, 611, 637], "ζ = 3/4*": [55, 80, 93, 108, 115, 126, 152, 157, 160, 183, 194, 207, 233, 259, 274, 315, 338, 368, 470, 480, 502, 520, 610, 637], "ζ = 9/8*": [64, 69, 85, 104, 110, 135, 154, 163, 174, 175, 186, 201, 252, 253, 268, 323, 338, 350, 472, 474, 512, 518, 615, 646], "ζ = 3/2": [53, 55, 84, 98, 105, 149, 157, 160, 168, 183, 198, 205, 213, 218, 242, 357, 359, 396, 474, 475, 477, 513, 589, 610]}, "(ζ, ζ, 0)": {"ζ = 0": [0, 0, 0, 98, 98, 166, 168, 176, 183, 195, 206, 211, 212, 237, 237, 338, 345, 349, 475, 476, 512, 512, 624, 646], "ζ = 1/6*": [34, 57, 61, 105, 110, 138, 156, 161, 167, 189, 206, 213, 221, 257, 266, 321, 336, 360, 472, 477, 510, 518, 615, 641], "ζ = 1/4*": [52, 84, 89, 106, 112, 119, 141, 154, 166, 192, 205, 213, 221, 260, 270, 313, 342, 370, 473, 478, 503, 518, 609, 631], "ζ = 1/3*": [66, 82, 88, 104, 117, 123, 139, 151, 164, 194, 204, 210, 219, 245, 257, 329, 354, 380, 474, 477, 491, 516, 605, 616], "ζ = 1/2": [53, 55, 84, 98, 105, 149, 157, 160, 168, 183, 198, 205, 213, 218, 242, 357, 359, 396, 474, 475, 477, 513, 589, 610]}, "(0, 0, ζ)": {"ζ = 0": [0, 0, 0, 98, 98, 166, 166, 177, 183, 195, 195, 211, 230, 237, 237, 338, 338, 347, 475, 475, 512, 512, 624, 654], "ζ = 3/8*": [28, 28, 30, 100, 100, 166, 166, 169, 186, 189, 189, 204, 240, 243, 243, 336, 336, 347, 474, 474, 514, 514, 622, 654], "ζ = 3/4*": [54, 54, 59, 103, 103, 155, 165, 165, 178, 178, 185, 199, 255, 255, 257, 329, 329, 347, 473, 473, 518, 518, 618, 654], "ζ = 9/8*": [76, 76, 87, 102, 102, 136, 158, 158, 175, 175, 181, 199, 265, 265, 271, 320, 320, 346, 473, 473, 520, 520, 614, 653], "ζ = 3/2": [93, 93, 94, 94, 112, 113, 152, 152, 176, 176, 179, 199, 270, 270, 277, 316, 316, 346, 474, 474, 520, 520, 612, 653]}}, "density_of_states": {"bin_width_cm-1": 40, "percent_of_modes": [1, 7, 13, 11, 12, 10, 8, 1, 8, 3, 0, 8, 8, 0, 0, 7, 1]}, "mean_frequency_cm-1": 275, "mean_frequency_by_element_cm-1": {"Sc": 314, "W": 161, "F": 288}, "debye_temperature_of_the_mean_frequency_K": 528, "widest_gap_cm-1": 73, "branch_groups": [{"branches": 15, "range_cm-1": [0, 286], "kinetic_energy_percent": {"F": 77, "W": 17}}, {"branches": 3, "range_cm-1": [312, 396], "kinetic_energy_percent": {"Sc": 53, "F": 36, "W": 11}}, {"branches": 4, "range_cm-1": [469, 520], "kinetic_energy_percent": {"F": 88}}, {"branches": 2, "range_cm-1": [589, 654], "kinetic_energy_percent": {"F": 91}}], "zero_point_energy_meV_per_atom": 51.2, "vibrational_free_energy_meV_per_atom": {"50 K": 51, "100 K": 48, "200 K": 35, "298 K": 13, "600 K": -95, "1000 K": -294}, "vibrational_entropy_J_per_K_mol_atoms": {"50 K": 2.4, "100 K": 7.8, "200 K": 17.8, "298 K": 25.6, "600 K": 41.4, "1000 K": 53.7}, "isochoric_heat_capacity_J_per_K_mol_atoms": {"50 K": 4.8, "100 K": 11.0, "200 K": 17.9, "298 K": 20.9, "600 K": 23.8, "1000 K": 24.5}, "isochoric_specific_heat_at_298_K_J_per_g_K": 0.489, "mean_on_site_force_constant_N_per_m": {"Sc": 315, "W": 454, "F": 127}, "rms_displacement_along_one_axis_at_298_K_Å": {"Sc": 0.088, "W": 0.083, "F": 0.132}, "rms_displacement_along_one_axis_at_0_K_Å": {"Sc": 0.042, "W": 0.031, "F": 0.068}, "rms_displacement_by_axis_at_298_K_Å": {"Sc": {"c": 0.083, "perpendicular to c": 0.09}, "W": {"c": 0.078, "perpendicular to c": 0.085}, "F": {"c": 0.135, "perpendicular to c": 0.13}}}, "ground_state": {"method": "r²SCAN+U", "program": "dft", "energy_above_hull_meV_per_atom": 0, "magnetic_order": "antiferromagnetic"}, "notes_on_the_results": {"notes": ["The zone's boundary is listed only where a wave doubles the cell. The softest mode there has 63% of its kinetic energy on W, 26% on F and 11% on Sc.", "The forces are those of its calculated antiferromagnetic order at 0 K."]}, "run_times": {"this_property": ["r²SCAN+U single point (16 atoms, 64 k-points, spin-polarised): 25 s on 4 vCPUs (AMD EPYC).", "r²SCAN+U single point, 42 runs (spin-polarised): from 12 s (16 atoms, 64 k-points) to 48 s (32 atoms, 32 k-points) on 16 vCPUs, summing to 20 min.", "PBEsol+U single point (16 atoms, 49 k-points, spin-polarised): 8 s on 4 vCPUs (AMD EPYC).", "PBEsol+U single point (16 atoms, 196 k-points, spin-polarised): 9 s on 16 vCPUs (AMD EPYC).", "PBEsol+U relaxation (16 atoms, 49 k-points, spin-polarised, 7 steps): 12 s on 16 vCPUs (AMD EPYC).", "PBEsol+U single point with band energies, 2 runs (16 atoms, 196 k-points, spin-polarised): 15 s (bands at 63 k-points) and 15 s (bands at 64 k-points) on 16 vCPUs (AMD EPYC).", "PBEsol+U DFPT permittivity and Born charges with their ground state (16 atoms, 32 k-points, further k-points of its own for the field's response, spin-polarised): 19 s on 16 vCPUs (AMD EPYC).", "phonopy, phonon spectrum and thermal properties from given force constants (8 atoms): 5 s on 4 vCPUs (AMD EPYC).", "phonopy, phonon density of states from given force constants (8 atoms): 3 s on 4 vCPUs (AMD EPYC).", "phonopy, phonon dispersion from given force constants (8 atoms): 2 s on 4 vCPUs (AMD EPYC).", "Together these used 5.8 vCPU-hours."]}}